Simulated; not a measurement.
{"formula": "Mg5PdGa4", "space_group": "P4/mmm", "property": "relaxed structure and formation energy", "method": {"name": "r²SCAN", "program": "dft", "known_error": "On alloys and other crystals with few anions or none in our tests, it missed measured formation enthalpies by 0.05 eV per atom and volumes by 1.5% on average. Its competing phases and elements may have used any of our builds. Put on one zero, their energies agreed within 0.13 meV per atom in nine of ten, but about one magnetic run in fifty ended in another state."}, "notes": ["A learned potential took the relaxation's first steps, and DFT finished it. No distortion of lower symmetry was looked for, except any that an order of spins or orbitals brings, so the crystal may be unstable against one.", "The hull is built from a list of measured and predicted phases of these elements, in the same method. Most of those were relaxed by a learned potential and then loosely by DFT, which in a few left the potential's cell as it was.", "In our tests the cohesive energies of 22 transition metals missed by 0.4 eV per atom on average, and a compound carries its elements' errors in proportion.", "The states at the Fermi level are averaged over about 0.1 eV.", "A label such as Mg1 counts that element's sites, in the structure's order.", "The formation energy is relative to hcp Mg, fcc Pd (ferromagnetic in r²SCAN, unlike the real metal; the moments lower that metal by about 10 meV per Pd atom) and α-Ga.", "Our list of phases has no other structure of this formula, so none was compared."], "structure": {"cell": {"a": 3.246, "c": 17.068}, "sites": [["Mg", "1a", 0, 0, 0], ["Mg", "2g", 0, 0, 0.2093], ["Mg", "2g", 0, 0, 0.4126], ["Pd", "1d", 0.5, 0.5, 0.5], ["Ga", "2h", 0.5, 0.5, 0.105], ["Ga", "2h", 0.5, 0.5, 0.3124]], "relaxed_in": "r²SCAN", "before_relaxation": {"source": "a calculated one from the Alexandria database", "space_group": "P4/mmm", "cell": {"a": 3.318, "c": 16.877}, "sites": [["Mg", "1a", 0, 0, 0], ["Mg", "2g", 0, 0, 0.2106], ["Mg", "2g", 0, 0, 0.4123], ["Pd", "1d", 0.5, 0.5, 0.5], ["Ga", "2h", 0.5, 0.5, 0.1049], ["Ga", "2h", 0.5, 0.5, 0.3122]]}}, "values": {"formation_energy_eV_per_atom": -0.251, "energy_above_hull_meV_per_atom": 55, "cohesive_energy_eV_per_atom": 2.65, "band_gap_eV": 0.0, "states_at_fermi_level_per_eV_per_atom": 0.31, "unenhanced_sommerfeld_coefficient_mJ_per_K2_per_mol_of_atoms": 0.73, "density_g_per_cm3": 4.68, "volume_Å3_per_atom": 17.98, "magnetic_order": "none", "dimensions_of_bonding": 3, "is_polar": false, "nearest_neighbours_Å": {"Mg–Pd": 2.74, "Mg–Ga": 2.86}, "neighbours": {"Mg1": "8 Ga at 2.91 Å and 4 Mg at 3.25 Å", "Mg2": "8 Ga (4 at 2.89 and 4 at 2.91 Å) and 4 Mg at 3.25 Å", "Mg3": "4 Pd at 2.74 Å, 4 Ga at 2.86 Å and 5 Mg (1 at 2.98 and 4 at 3.25 Å)", "Pd": "8 Mg at 2.74 Å and 2 Ga at 3.20 Å", "Ga1": "8 Mg at 2.91 Å and 4 Ga at 3.25 Å", "Ga2": "8 Mg (4 at 2.86 and 4 at 2.89 Å), 1 Pd at 3.20 Å and 4 Ga at 3.25 Å"}, "shortest_distances_of_other_pairs_Å": {"Pd–Pd": 3.25}, "lowest_mixture_of_other_formulas": [{"formula": "MgGa", "space_group": "Cmcm", "share_of_atoms": 0.6, "formation_energy_eV_per_atom": -0.173, "structure_is_by_analogy": true}, {"formula": "Mg2PdGa", "space_group": "P6_3/mmc", "share_of_atoms": 0.4, "formation_energy_eV_per_atom": -0.504, "structure_is_from": "OQMD"}], "energy_above_that_mixture_meV_per_atom": 55}, "notes_on_the_results": {"notes": ["The relaxed crystal is itself among the listed phases, one from Alexandria.", "No moments survive from a start with parallel spins."]}, "run_times": {"relaxation_and_ground_state": ["The learned potential PET-MAD, first guess at the structure, which DFT may not use (10 atoms): 8 s on 4 vCPUs (Intel Xeon).", "r²SCAN single point, 4 runs (10 atoms): from 8 s (256 k-points, light settings) to 15 s (484 k-points) on 4 vCPUs (AMD EPYC), summing to 44 s.", "r²SCAN relaxation, 2 runs (10 atoms): 12 s (256 k-points, 6 steps) and 20 s (484 k-points, 11 steps) on 16 vCPUs (AMD EPYC).", "r²SCAN single point with band energies (10 atoms, 288 k-points, bands at 141 k-points): 12 s on 16 vCPUs (AMD EPYC).", "Together these used 15 vCPU-minutes."]}}